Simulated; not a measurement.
{"formula": "BiFeCr2O8", "space_group": "C2/m", "property": "dielectric response", "method": {"name": "PBEsol+U (U = 2.8 eV on Cr and 3.5 eV on Fe) perturbation theory, at 0 K", "program": "dft", "known_error": "In our tests of PBEsol on magnetic insulators, nearly all with a U, the electronic permittivity was typically 17% above the measured one (17 crystals, whose mean errors ran from 5 to 40%), and the static one typically 15% off, mostly too high, and at worst by about 43% (19, many measured at room temperature)."}, "notes": ["The values leave out spin–orbit coupling.", "The remaining notes are on the crystal's structure and ground state.", "In our tests on oxides, the gap in r²SCAN with a U missed measured ones by 0.5 eV on average, and was about as often too wide as too narrow.", "r²SCAN+U can choose the wrong magnetic order, or give one to a crystal that really has none."], "structure": {"cell": {"a": 6.575, "b": 6.484, "c": 6.102, "beta": 91.35}, "sites": [["Bi", "2a", 0, 0, 0], ["Fe", "2c", 0, 0, 0.5], ["Cr", "4i", 0.4956, 0, 0.7382], ["O", "4i", 0.3171, 0, 0.5068], ["O", "4i", 0.32, 0, 0.0035], ["O", "8j", 0.002, 0.2061, 0.7378]], "relaxed_in": "r²SCAN+U (U = 2.5 eV on Fe and 1 eV on Cr)", "starting_structure": "a calculated one from the Alexandria database"}, "values": {"static_permittivity": null, "electronic_permittivity": null, "ionic_permittivity": null, "refractive_index": null, "principal_refractive_indices": null, "birefringence": null, "reflectance_below_the_gap": null, "electronic_polarisability_Å3_per_formula_unit": null, "static_permittivity_tensor": null, "electronic_permittivity_tensor": null, "born_charges_e": null, "infrared_active_frequencies_cm-1": null, "permittivity_that_each_adds": null, "other_optical_frequencies_cm-1": null, "highest_polar_longitudinal_frequency_cm-1": null}, "ground_state": {"method": "r²SCAN+U", "program": "dft", "energy_above_hull_meV_per_atom": 118, "magnetic_order": "ferrimagnetic"}, "notes_on_the_results": {"notes": ["No permittivity is given. In r²SCAN+U the gap is under 0.3 eV, so the crystal was relaxed again in PBEsol+U, with a U of 2.8 eV on Cr and 3.5 eV on Fe. These results are for that crystal, and the structure that is given is the one from which it began. The new cell is the same size, and its gap on the k-mesh is 0.04 eV. In PBEsol+U the crystal has no gap, so it screens a steady field completely."]}, "run_times": {"this_property": ["PBEsol+U single point, 13 runs (12 atoms, spin-polarised): from 7 s (36 k-points, light settings) to 32 s (288 k-points) on 4 vCPUs (Intel Xeon), summing to 2.8 min.", "PBEsol+U search for the lowest filling of the orbitals, 2 runs (12 atoms, 30 k-points, spin-polarised, light settings): 8 to 38 s each on 4 vCPUs (Intel Xeon).", "PBEsol+U relaxation, 2 runs (12 atoms, spin-polarised): 19 s (150 k-points, 8 steps) and 23 s (720 k-points, 2 steps) on 16 vCPUs (Intel Xeon).", "PBEsol+U single point with band energies, 4 runs (12 atoms, 720 k-points, spin-polarised): from 9 s (bands at 30 k-points) to 50 s (bands at 447 k-points) on 16 vCPUs, summing to 1.7 min.", "Together these used 52 vCPU-minutes."]}}